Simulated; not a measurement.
{"step": "Ir(cod)(Cp)* + O* → Ir(cyclo[CCH2CH2CHCHCH2CH2CH])(Cp)* + OH*", "covered_by": "O*, 12 in the cell, or 7.4 a nm²", "abbreviations": {"cod": "1,5-cyclooctadiene, C8H12", "Cp": "cyclopentadienyl, C5H5"}, "face": "Ir(111)", "about": "Part of a network of reactions for the thermal atomic layer deposition of Ir on itself. The slab was cut from the crystal at rev-vdW-DF2's lattice (a = 3.859 Å), and is 11.1 Å thick, with its lowest 67% of atoms held. In rev-vdW-DF2's tests of this slab with Cl, CO and an adatom, a finer k-mesh than the energies' moved an energy of adsorption by up to 0.02 eV (1.0%), a wider cell (where the site was the same) by 0.05 eV (2.3%), and more held layers by 0.06 eV (2.9%), where the percentages are of those energies' mean size.", "method": "Plane-wave PAW DFT in our DFT code. rev-vdW-DF2 made the structures and vibrations, from starts that learned potentials proposed, and r²SCAN+rVV10, optB88-vdW and RPBE are single points on those structures. optB88-vdW is close kin to rev-vdW-DF2, so their agreement shows little. RPBE has no dispersion, so it binds large fragments too weakly, to the slab and to each other. A star marks what is adsorbed. Energies are electronic, with no zero-point energy unless they say so. PET-MAD ran with D3 dispersion. The slab is Ir150, with its lowest 100 atoms held, in a cell of 1.61 nm² by 32.5 Å, with a dipole correction. Its k-mesh is 2×2 shifted for structures and 3×3 shifted for energies, which are extrapolated from a Gaussian smearing of 0.2 eV. Each energy had a search for lower electronic states. rev-vdW-DF2's also tested for a magnet, and the other methods have spin only where it found one. In a bond or a structure the slab's atoms are marked (s) and the layer's (l), and z is from the slab's highest atom under the layer alone. Atoms count as bonded within 1.22 times the sum of their covalent radii plus 0.1 Å, and hollows of different stacking aren't told apart. Wavenumbers are with the slab held still, so by the reduced mass the stretch of a bond to one of its atoms is too low, by up to about half where that atom is much the lighter. The layer is held still too, so the stretch of a heavy atom's bond to one of its light atoms can be several times too low. The layer's copies are spectators, and whatever the equation names is added to them. Every structure has that same count, which stay whole on the slab but are arranged anew, and its energy is taken against the layer alone, as its own search arranged it, which needn't be the lowest way. What is added can squeeze the spectators into the rest of a small cell, which can cost more than on a wide face at this coverage. Only a metal atom that is added, bare or in a complex, may bond to spectators, and not if one of its ligands is their like. Any other bond to one counts as another species, and so as another step. Whether such a layer would form, or last at a process's temperature, isn't tested here. Each reactant and product is at its lowest found, in a cell of its own with the whole layer. But Ir(cod)(Cp)* was sought by landing the free molecule, so a lower form may lie behind a barrier. A path may pass through such a form, and the values still count from the given one.", "the_layer_alone_in_rev-vdW-DF2": {"copies_by_their_bonds": {"O to 3 Ir": 12}}, "search": "The learned potential PET-MAD began 18 scans and 40 guesses with the bonds half made, tried tops in 96 further arrangements of the spectators, and refined the lowest. DFT tried 3 of its lowest paths, and a lower one may exist. Moves between sites, of the spectators too, are taken to be faster than the step.", "known_errors": ["Against 15 barriers of small molecules on Ru, Rh, Ir and NiAl, derived from measurements (three are those of functionals that match molecular beams, one of them RPBE), the mean absolute error was 0.41 eV (46% of the mean size) in rev-vdW-DF2, 0.50 (55%) in r²SCAN+rVV10, 0.35 (39%) in optB88-vdW and 0.16 (18%) in RPBE. On average rev-vdW-DF2 put the 7 from the gas 0.56 eV (77%) too low, the 5 splittings on the surface 0.29 eV (31%) too low and the 3 recombinations 0.28 eV (22%) too high. In rev-vdW-DF2, 29 differences between them of over 0.2 eV (0.87 on average) were 58% off, and 86% had the right sign. So rev-vdW-DF2 missed our pass mark (0.2 eV and 25%, with differences under 50% off and 85% right in sign). RPBE met it. Trends between faces are barely tested. No measured case had a halogen, a precursor or a large ligand, or was on Mo or a silicide.", "In all 26 whole reactions that were checked against tabulated enthalpies (of metal halides, carbonyls and RuO₄), all four methods put the way from the gaseous precursor to the film too far uphill, by a mean 1.6 to 1.9 eV a molecule (47% to 57% of the mean size). Their spread doesn't show this error, and how it's shared among the steps is unknown.", "That check is of clean faces. Among spectators only two values were checked, water's binding among O on Ru and CO's barrier to burning among O on Rh (with 0.44 of a layer, against the measured 0.5), and the mean absolute error was 0.18 eV (20% of the mean size) in rev-vdW-DF2, 0.33 (37%) in r²SCAN+rVV10, 0.18 (21%) in optB88-vdW and 0.27 (30%) in RPBE. These are too few for a pass.", "A lower arrangement may exist. A fragment that is no step's reactant has seldom had such a start.", "Of 161 random states and tops on covered faces, a search twice as long from another seed found one lower by over 0.1 eV for 29 (18%), by 1.12 eV at most, and only a higher one for 25. It found one for 1 of the 2 that had none.", "In 14 random cases with no spin in the narrower cells, VASP's r²SCAN+rVV10 gave the saddles' heights over their two ends within 0.008 eV of this program's on average (1.0% of their mean size), and 0.04 eV at worst."], "outcome": "The top is a saddle that was converged on DFT's forces, with a negative curvature along its mode. DFT relaxations from its two sides gave the structures before and after it. Those could stop at 0.05 eV/Å, so either may be a shelf and no true minimum.", "top_above_the_reactants_eV": {"covered": {"rev-vdW-DF2": 1.51, "r²SCAN+rVV10": 1.7, "optB88-vdW": 1.47, "RPBE": 1.16, "range": "0.54 eV, 37% of their mean size (0.23 eV without RPBE)"}, "clean": {"optB88-vdW": 0.75, "RPBE": 1.04}}, "rise_of_the_top_from_the_clean_face_eV": {"r²SCAN+rVV10": 1.39, "optB88-vdW": 1.06, "RPBE": 0.58, "signs": "agree"}, "rates": {"about": "By transition-state theory, at kT/h over the highest in free energy of the top and the two sides, with no tunnelling, diffusion or count of equivalent paths. Where two fragments meet, a constant is per site, and is to be multiplied by both coverages. The adsorbate's atoms vibrate harmonically on a rigid slab, with imaginary modes and those under 50 cm⁻¹ raised to that, which understates the entropy of what is loosely bound. They leave out the layer's own vibrations and the entropy of its arrangements. The products apart have no energy here, so no rise to them is counted.", "°C": [200, 300, 400], "forward": {"rev-vdW-DF2_zero_point_change_to_the_top_eV": -0.16, "rev-vdW-DF2_prefactor_over_the_top_at_300_°C_per_s": "6.1e+13", "log10_rate_constant_per_s": {"rev-vdW-DF2": [-0.7, 1.9, 3.8], "r²SCAN+rVV10": [-2.8, 0.2, 2.3], "optB88-vdW": [-0.3, 2.2, 4.0], "RPBE": [3.0, 4.9, 6.3], "range": [5.8, 4.7, 4.0], "range_without_RPBE": [2.5, 2.0, 1.7]}}}, "in_rev-vdW-DF2": {"apart": {"Ir(cod)(Cp)*": "C to 1 Ir", "O*": "O to 3 Ir"}, "along_the_path": {"before": {"eV_against_the_top_on_the_structures_mesh": -0.73, "parting_C4–H5_Å": 1.09, "forming_H5–O32_Å": 2.5, "bonded": "O to 3 Ir"}, "top": {"eV_against_the_top_on_the_structures_mesh": 0.0, "parting_C4–H5_Å": 1.38, "forming_H5–O32_Å": 1.18, "bonded": "O to 2 Ir"}, "after": {"eV_against_the_top_on_the_structures_mesh": -0.18, "parting_C4–H5_Å": 2.61, "forming_H5–O32_Å": 0.98, "bonded": "O to 2 Ir"}}, "at_the_top": {"bonds_to_the_slab_Å": {"O32–Ir(s)": [2.06, 2.15]}, "own_bonds_Å": {"Ir1–C2": 2.17, "Ir1–C4": 2.02, "C2–C4": 1.42, "C4–H5": 1.38, "C4–C6": 1.5, "C6–C9": 1.54, "Ir1–C12": 2.14, "C9–C12": 1.51, "Ir1–C14": 2.14, "C12–C14": 1.44, "C14–C16": 1.53, "C2–C19": 1.52, "C16–C19": 1.54, "Ir1–C22": 2.27, "Ir1–C24": 2.24, "C22–C24": 1.43, "Ir1–C26": 2.22, "C24–C26": 1.44, "Ir1–C28": 2.28, "C26–C28": 1.44, "Ir1–C30": 2.3, "C22–C30": 1.43, "C28–C30": 1.43, "H5–O32": 1.18}, "bader_charge_e": 0.09, "bader_charges_e": {"Ir1": 0.61, "C2": -0.07, "C4": -0.25, "C6": 0.04, "C9": 0.06, "C12": -0.08, "C14": -0.1, "C16": 0.05, "C19": 0.05, "C22": -0.08, "C24": -0.09, "C26": -0.11, "C28": -0.08, "C30": -0.07, "O32": -0.83}, "work_function_eV": {"the_layer_alone": 6.26, "with_it": 4.41}, "wavenumbers_cm-1": "879i 22 24 36 47 61 68 71 95 134 168 182 232 254 277 288 299 317 324 338 414 429 479 486 538 561 572 575 648 696 737 784 798 801 805 809 818 820 835 841 869 881 883 890 909 936 953 977 982 988 991 995 1038 1041 1050 1064 1100 1125 1146 1157 1170 1192 1199 1239 1240 1269 1285 1304 1307 1330 1335 1340 1388 1399 1401 1405 1414 1426 1427 1456 2911 2922 2927 2956 2963 2971 2985 2993 3011 3030 3045 3136 3140 3150 3156 3162", "to_the_nearest_spectators_Å": ["H3–O(l) 2.39", "H23–O(l) 2.50", "H21–O(l) 2.52"], "structure_Å": "Ir1 0.00 0.00 4.86; C2 0.32 -1.61 3.44; H3 -0.48 -1.56 2.70; C4 1.33 -0.61 3.46; H5 1.19 0.31 2.45; C6 2.78 -0.77 3.79; H7 3.39 -0.20 3.06; H8 3.09 -1.81 3.66; C9 3.03 -0.22 5.21; H10 3.84 -0.78 5.70; H11 3.36 0.83 5.15; C12 1.76 -0.26 6.04; H13 1.76 0.42 6.90; C14 0.92 -1.43 6.15; H15 0.33 -1.51 7.07; C16 1.23 -2.77 5.47; H17 0.94 -3.59 6.15; H18 2.32 -2.87 5.35; C19 0.52 -2.95 4.12; H20 -0.48 -3.40 4.27; H21 1.07 -3.64 3.45; C22 -1.43 1.53 4.00; H23 -1.30 1.97 3.01; C24 -0.88 2.03 5.22; H25 -0.27 2.92 5.33; C26 -1.28 1.13 6.27; H27 -1.04 1.23 7.33; C28 -2.12 0.11 5.70; H29 -2.60 -0.70 6.23; C30 -2.20 0.36 4.29; H31 -2.73 -0.24 3.56; O32 1.23 1.06 1.55; Ir(s) -0.19 0.77 -0.04; Ir(s) 2.42 0.75 -0.11; O(l) -1.60 -0.05 1.21; O(l) -3.01 2.32 1.21; O(l) 1.13 -4.86 1.25"}}, "notes": ["Some of the clean face's values are from a cell of another width."], "run_times": ["a search for a fragment's layers with the learned potential PET-MAD (179 atoms): 2,130 s on 16 vCPUs (AMD EPYC).", "anneals by molecular dynamics, and relaxations with a learned potential, and not DFT (162 atoms): 146 s on one shared H100.", "relaxations with a learned potential, and not DFT (162 atoms): 1 s on one shared H100.", "rev-vdW-DF2 relaxation of a slab in our DFT code, 4 runs (162 atoms): 179 to 242 s each on 16 vCPUs (AMD EPYC).", "a run of our DFT code that needed more memory, 3 runs (162 to 194 atoms): 199 to 396 s each on 16 vCPUs (AMD EPYC).", "rev-vdW-DF2 single point on a slab in our DFT code, with a search for lower electronic states, 3 runs (162 to 194 atoms): 723 to 805 s each on 32 vCPUs (AMD EPYC, Intel Xeon).", "a search for a fragment's poses with the learned potential PET-MAD (181 atoms): 1,373 s on 16 vCPUs (AMD EPYC).", "a search for a step's saddles with the learned potential PET-MAD, 2 runs (182 to 194 atoms): 3,962 to 5,253 s each on 16 vCPUs (AMD EPYC, Intel Xeon).", "a search for a fragment's poses among spectators with the learned potential PET-MAD (193 atoms): 1,019 s on 16 vCPUs (Intel Xeon).", "rev-vdW-DF2 search for a saddle and its ends in our DFT code, with the learned potential PET-MAD choosing the steps (194 atoms): 4,096 s on 16 vCPUs (AMD EPYC).", "r²SCAN+rVV10 single point on a slab in our DFT code, with a search for lower electronic states, 2 runs (162 to 194 atoms): 881 to 968 s each on 16 vCPUs (AMD EPYC).", "optB88-vdW single point on a slab in our DFT code, with a search for lower electronic states, 2 runs (162 to 194 atoms): 267 to 303 s each on 16 vCPUs (AMD EPYC).", "RPBE single point on a slab in our DFT code, with a search for lower electronic states, 2 runs (162 to 194 atoms): 201 to 384 s each on 16 vCPUs (AMD EPYC, Intel Xeon).", "rev-vdW-DF2 single point on a slab in our DFT code, with a search for lower electronic states (162 atoms): 91 s on 16 vCPUs (AMD EPYC).", "rev-vdW-DF2 force constants of an adsorbate by finite differences in our DFT code, 6 runs (194 atoms): 1,820 to 6,554 s each on 16 vCPUs (AMD EPYC, Intel Xeon)."]}